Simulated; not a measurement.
{"material": "amorphous SiO₂/largely crystalline HfO₂ with an oxide layer of 50% In and 50% Th", "family": "dipole layers between amorphous silica and largely crystalline hafnia", "design": {"dopant": "Th", "codopant": "In", "share": 50}, "added_cations_1e14_per_cm2": {"In": 3.63, "Th": 3.63}, "method": "Learned potentials made this structure. NEP89 quenched the two films, and PET-MAD relaxed them, and then, with every mass set to 25 u, melted the middle of the stack at 5000 K, held it at 3200 K for 4.5 ps, cooled it to 1400 K in 9 ps and then to 100 K, and relaxed it. r²SCAN at 500 eV (PAW, Γ point, dipole correction) then relaxed it for up to 12 steps, towards 0.12 eV/Å. Atoms tagged 0 stayed where the potentials put them, and those tagged 2 moved as one body. The undoped stacks' and crystalline oxides' values were calculated beforehand in the DFT code, with the same PAW files. A threshold shift is the vacuum step of a blank, which is the same stack with a layer of HfO₂, less this stack's.", "check_against_measurements": "This method missed its check: for six elements, differences between mean shifts were 0.32 V off, where 0.25 was allowed and predicting no change gives 0.44. That supports a large change's direction, and not its size. The other quantities are unchecked. No measured shift was compared for In. No measured shift was compared for Th.", "limits": "There is no silicon channel, gate metal or fixed charge, and the layer was put at the interface by hand. The potentials have no explicit long-range electrostatics. PET-MAD's energies favour large dipoles more than r²SCAN's do, so it probably exaggerates differences between layers. The slab's free faces can set its gap. The melt's height is fixed by an assumed volume for each oxide, which the added thickness mostly repeats.", "note": "This is one small glass. Its step scatters from glass to glass by 0.6 to 1.2 V, depending on the layer, so only the mean of many is a prediction. A state's shares are as the DFT code divides it among the atoms, and another division would give other shares.", "zero_of_the_shifts": "The blank only adds HfO₂ to HfO₂, which should shift nothing, yet its vacuum step lies 0.26 ± 0.05 V from that of the stack with no layer, for an unknown cause. So the zero of these shifts is unsure by about that much, and those from the blank were mostly more negative than the measured ones. This layer's mean shift is negative from the blank and positive from the stack with no layer, so the calculation doesn't show which way it moves a threshold.", "threshold_shift_of_all_cells_V": {"mean": -0.2, "standard_error": 0.065, "cells": 126, "mean_from_the_stack_with_no_layer": 0.063}, "r2SCAN": {"vacuum_step_hafnia_less_silica_eV": 0.323, "slab_gap_eV": 2.642, "highest_filled_state_shares": {"O": 0.95, "Si": 0.0, "Hf": 0.04, "In": 0.0, "Th": 0.01}, "lowest_empty_state_shares": {"O": 0.57, "Si": 0.05, "Hf": 0.03, "In": 0.33, "Th": 0.02}, "threshold_shift_V": -1.321, "largest_force_left_eV_per_angstrom": 0.252, "dopants": {"In": {"effective_coordination_number": 4.59, "oxygen_bond_angstrom": 2.118, "share_of_its_oxygens_on_Si": 0.27, "share_of_its_oxygens_on_Hf": 0.67}, "Th": {"effective_coordination_number": 5.85, "oxygen_bond_angstrom": 2.325, "share_of_its_oxygens_on_Si": 0.1, "share_of_its_oxygens_on_Hf": 0.9}}, "Si_O_Si_bridges": 45, "oxygens_on_one_Si": 6, "O_O_bonds": 0}, "structure_from_the_learned_potentials": {"cell_angstrom": [10.5, 10.5, 29.0], "elements": "O O Si Si Si Si O Si O O O Si O O O O O O O O Si Si Si Si O O O O O O O Si O O O O O O Si O Si O O O Si Si Si Si O O Si Si Si O O O Si O O O O O O Si Si Si O O O O O O Hf O O O Hf O Hf O O Hf Hf O Hf O O O O Hf O Hf Hf O O O O O O O O O O O O O O O O Hf O O Hf Hf O Hf O O O O Hf Hf Hf O Hf Hf Hf Hf O O O O O O Hf O O O O Hf Hf O O Hf O O In O Th O O O O In Th O In O O Th O O O O In Th", "tags": "0100001111100111010100100100001000100110110110111110111110110001001100001121112222212221222111221122212121111112122221121212122112112221121121211111111111111111111111", "positions_angstrom": [[1.488, 1.186, 6.921], [3.792, 1.511, 9.88], [5.208, 3.607, 6.265], [2.001, 6.512, 8.486], [0.108, 1.765, 7.616], [2.524, 10.424, 6.695], [7.986, 5.131, 11.48], [8.658, 0.699, 12.159], [4.07, 2.975, 12.206], [3.788, 0.448, 12.266], [8.075, 1.9, 13.112], [10.142, 4.735, 7.916], [2.964, 9.984, 8.214], [9.99, 8.724, 10.008], [4.59, 9.538, 10.208], [5.83, 9.389, 12.585], [0.076, 7.246, 5.122], [2.163, 5.234, 16.264], [6.92, 10.474, 6.134], [5.746, 5.867, 15.899], [5.449, 0.636, 6.468], [6.545, 5.991, 6.407], [4.772, 3.707, 13.497], [3.738, 6.014, 6.13], [5.057, 3.62, 7.882], [6.529, 3.624, 9.94], [7.717, 6.801, 5.651], [5.443, 2.107, 5.788], [2.614, 6.814, 5.298], [1.752, 9.341, 5.764], [1.877, 7.273, 9.917], [5.653, 4.68, 8.945], [9.348, 0.839, 7.106], [1.266, 7.563, 7.49], [7.613, 8.325, 10.948], [9.539, 5.99, 7.095], [3.376, 6.123, 7.715], [3.476, 8.304, 12.385], [9.371, 4.876, 10.685], [9.103, 8.836, 6.237], [4.419, 9.472, 11.814], [0.22, 1.773, 9.264], [10.342, 3.314, 7.135], [10.078, 3.521, 11.272], [6.441, 4.657, 11.215], [9.23, 7.217, 6.051], [3.371, 1.794, 11.406], [7.293, 8.637, 12.538], [2.041, 9.825, 13.948], [9.112, 4.528, 9.135], [0.319, 2.121, 10.853], [4.172, 0.146, 9.093], [2.086, 8.382, 13.287], [10.223, 1.009, 11.867], [10.224, 6.209, 10.88], [0.879, 8.135, 12.219], [0.486, 7.624, 10.744], [7.96, 9.428, 8.331], [1.834, 2.227, 11.364], [8.181, 0.286, 10.629], [6.523, 4.466, 5.839], [3.907, 4.44, 5.702], [3.986, 0.092, 5.948], [8.438, 9.311, 9.912], [1.427, 7.761, 5.873], [8.323, 10.082, 6.904], [5.271, 5.526, 10.356], [6.073, 4.352, 12.76], [5.176, 6.732, 5.94], [1.083, 5.178, 8.526], [6.45, 5.825, 8.058], [5.37, 0.556, 8.087], [7.439, 1.201, 19.712], [0.68, 2.799, 17.781], [7.462, 4.169, 22.056], [7.092, 8.826, 16.158], [7.533, 6.841, 15.503], [9.243, 5.549, 20.175], [7.463, 7.95, 23.435], [0.467, 6.703, 21.854], [3.962, 4.175, 22.066], [5.713, 5.286, 22.339], [3.96, 7.953, 23.441], [5.06, 2.666, 14.694], [5.713, 0.041, 22.348], [0.462, 4.174, 22.065], [9.212, 1.404, 23.828], [3.588, 2.751, 17.864], [2.211, 1.409, 23.835], [3.962, 2.705, 23.459], [5.712, 1.406, 23.825], [0.384, 6.874, 19.668], [5.559, 9.278, 17.616], [2.374, 7.949, 19.597], [2.212, 9.101, 23.872], [2.212, 3.853, 23.878], [5.79, 2.523, 19.274], [0.38, 0.255, 18.308], [9.209, 3.849, 23.877], [0.465, 9.428, 22.055], [3.955, 1.456, 21.872], [9.2, 8.041, 19.521], [2.211, 6.659, 23.819], [9.024, 2.601, 19.311], [7.461, 1.451, 21.87], [0.436, 5.494, 18.135], [2.144, 0.236, 20.157], [5.694, 5.61, 20.311], [4.024, 10.432, 18.412], [7.472, 6.503, 19.602], [3.992, 8.299, 16.778], [3.95, 6.704, 21.855], [9.033, 8.767, 17.564], [0.464, 7.951, 23.44], [5.714, 9.097, 23.867], [2.212, 0.047, 22.353], [7.462, 9.424, 22.049], [5.682, 7.867, 19.103], [0.137, 4.877, 13.837], [3.961, 9.428, 22.055], [2.123, 9.59, 18.431], [0.462, 2.704, 23.46], [4.018, 1.542, 19.681], [9.214, 6.654, 23.807], [0.337, 1.625, 19.782], [9.212, 5.285, 22.339], [2.212, 5.291, 22.344], [4.063, 6.716, 19.74], [7.989, 6.977, 17.632], [5.715, 3.851, 23.878], [2.146, 2.773, 19.938], [7.196, 4.798, 18.448], [5.71, 6.657, 23.806], [0.464, 1.456, 21.873], [7.462, 2.702, 23.456], [2.178, 5.475, 20.167], [7.498, 10.299, 18.156], [9.211, 9.094, 23.865], [3.738, 4.855, 13.998], [0.521, 1.244, 16.446], [9.214, 0.041, 22.348], [1.902, 2.156, 15.071], [7.461, 6.698, 21.851], [2.188, 4.207, 18.498], [5.436, 0.32, 16.118], [8.313, 9.86, 13.061], [9.016, 3.67, 13.946], [0.613, 8.147, 17.758], [7.609, 0.745, 15.564], [8.284, 4.926, 15.467], [5.701, 0.266, 20.303], [2.13, 10.494, 16.536], [9.225, 0.346, 20.333], [1.854, 4.127, 14.488], [3.548, 0.619, 14.988], [9.457, 7.628, 15.709], [3.826, 6.514, 15.709], [7.306, 2.478, 16.917], [2.144, 7.25, 14.475], [9.086, 4.036, 17.571], [9.548, 2.401, 15.572], [9.526, 10.35, 16.178], [3.899, 5.419, 18.197], [7.331, 7.415, 13.544], [0.714, 6.759, 16.085], [5.52, 3.807, 17.324]]}, "structure_after_r2SCAN": {"cell_angstrom": [10.5, 10.5, 29.0], "elements": "O O Si Si Si Si O Si O O O Si O O O O O O O O Si Si Si Si O O O O O O O Si O O O O O O Si O Si O O O Si Si Si Si O O Si Si Si O O O Si O O O O O O Si Si Si O O O O O O Hf O O O Hf O Hf O O Hf Hf O Hf O O O O Hf O Hf Hf O O O O O O O O O O O O O O O O Hf O O Hf Hf O Hf O O O O Hf Hf Hf O Hf Hf Hf Hf O O O O O O Hf O O O O Hf Hf O O Hf O O In O Th O O O O In Th O In O O Th O O O O In Th", "tags": "0100001111100111010100100100001000100110110110111110111110110001001100001121112222212221222111221122212121111112122221121212122112112221121121211111111111111111111111", "positions_angstrom": [[1.488, 1.186, 6.921], [3.681, 1.525, 9.756], [5.208, 3.607, 6.265], [2.001, 6.512, 8.486], [0.108, 1.765, 7.616], [2.524, 10.424, 6.695], [7.996, 4.979, 11.556], [8.507, 0.798, 12.017], [4.234, 3.025, 11.847], [3.782, 0.54, 12.202], [7.711, 2.016, 12.727], [10.142, 4.735, 7.916], [2.964, 9.984, 8.214], [9.997, 8.779, 9.888], [4.544, 9.553, 10.214], [5.809, 9.512, 12.499], [0.076, 7.246, 5.122], [1.644, 5.137, 15.782], [6.92, 10.474, 6.134], [5.099, 5.888, 15.494], [5.449, 0.636, 6.468], [6.545, 5.991, 6.407], [4.506, 3.842, 13.244], [3.738, 6.014, 6.13], [5.057, 3.62, 7.882], [6.523, 3.648, 9.939], [7.717, 6.801, 5.651], [5.443, 2.107, 5.788], [2.614, 6.814, 5.298], [1.752, 9.341, 5.764], [1.854, 7.269, 9.907], [5.653, 4.68, 8.945], [9.348, 0.839, 7.106], [1.266, 7.563, 7.49], [7.591, 8.356, 10.843], [9.539, 5.99, 7.095], [3.376, 6.123, 7.715], [3.433, 8.355, 12.394], [9.375, 4.903, 10.678], [9.103, 8.836, 6.237], [4.357, 9.539, 11.828], [0.233, 1.793, 9.263], [10.342, 3.314, 7.135], [10.248, 3.65, 11.23], [6.396, 4.684, 11.214], [9.23, 7.217, 6.051], [3.374, 1.824, 11.295], [7.224, 8.689, 12.411], [1.952, 10.035, 13.682], [9.097, 4.54, 9.132], [0.318, 2.162, 10.856], [4.172, 0.146, 9.093], [1.974, 8.548, 13.185], [10.094, 1.144, 11.867], [10.109, 6.305, 10.821], [0.799, 8.255, 12.1], [0.44, 7.679, 10.663], [7.96, 9.428, 8.331], [1.83, 2.229, 11.402], [8.175, 0.339, 10.475], [6.523, 4.466, 5.839], [3.907, 4.44, 5.702], [3.986, 0.092, 5.948], [8.446, 9.343, 9.868], [1.427, 7.761, 5.873], [8.323, 10.082, 6.904], [5.272, 5.564, 10.32], [5.924, 4.526, 12.756], [5.176, 6.732, 5.94], [1.083, 5.178, 8.526], [6.45, 5.825, 8.058], [5.37, 0.556, 8.087], [6.913, 1.293, 19.082], [0.083, 2.62, 17.365], [6.872, 4.048, 21.479], [6.107, 8.866, 15.576], [6.846, 6.97, 15.277], [8.66, 5.464, 19.579], [6.872, 7.828, 22.858], [-0.123, 6.582, 21.277], [3.372, 4.053, 21.489], [5.123, 5.164, 21.762], [3.37, 7.831, 22.864], [4.755, 2.847, 14.493], [5.122, -0.08, 21.771], [-0.128, 4.052, 21.488], [8.622, 1.282, 23.251], [3.014, 2.688, 17.093], [1.621, 1.287, 23.258], [3.372, 2.583, 22.882], [5.122, 1.284, 23.249], [-0.104, 6.757, 19.169], [5.073, 9.398, 17.589], [1.708, 7.901, 19.342], [1.622, 8.98, 23.295], [1.622, 3.732, 23.302], [5.055, 2.617, 18.967], [-0.314, 0.025, 17.799], [8.618, 3.728, 23.3], [-0.125, 9.306, 21.479], [3.364, 1.334, 21.295], [8.818, 8.003, 19.12], [1.621, 6.537, 23.242], [8.562, 2.64, 19.104], [6.871, 1.33, 21.293], [-0.085, 5.375, 17.579], [1.533, 0.154, 19.621], [5.066, 5.532, 19.728], [3.355, 10.491, 17.873], [6.85, 6.519, 19.159], [3.309, 8.098, 17.147], [3.36, 6.582, 21.278], [8.702, 8.801, 17.255], [-0.126, 7.83, 22.863], [5.124, 8.976, 23.29], [1.622, -0.074, 21.776], [6.872, 9.302, 21.472], [5.171, 7.928, 18.977], [-0.421, 5.035, 13.822], [3.37, 9.307, 21.479], [1.586, 9.407, 17.958], [-0.128, 2.583, 22.883], [3.368, 1.54, 19.184], [8.623, 6.532, 23.23], [-0.229, 1.457, 19.256], [8.622, 5.163, 21.762], [1.622, 5.17, 21.767], [3.471, 6.751, 19.182], [7.176, 7.366, 17.32], [5.125, 3.729, 23.301], [1.654, 2.694, 19.355], [6.665, 4.916, 17.911], [5.12, 6.535, 23.229], [-0.126, 1.334, 21.296], [6.872, 2.581, 22.879], [1.618, 5.36, 19.582], [7.04, 10.225, 17.63], [8.621, 8.973, 23.288], [3.231, 4.799, 13.429], [-0.145, 1.163, 15.949], [8.624, -0.08, 21.772], [1.166, 2.209, 14.639], [6.87, 6.576, 21.275], [1.63, 4.134, 17.902], [4.929, 0.511, 16.016], [8.226, 9.932, 12.908], [8.357, 3.845, 13.759], [0.187, 7.969, 17.263], [6.978, 0.664, 15.271], [7.586, 4.938, 15.314], [5.207, 0.114, 19.535], [1.472, 10.454, 16.119], [8.59, 0.26, 19.74], [1.375, 4.129, 13.974], [3.042, 0.996, 15.037], [8.836, 7.587, 15.501], [3.227, 6.577, 15.71], [6.866, 2.267, 17.042], [1.798, 7.438, 14.374], [8.581, 3.988, 17.32], [8.836, 2.398, 15.242], [8.92, 10.264, 15.649], [3.346, 5.348, 17.671], [7.15, 7.382, 13.286], [0.07, 6.581, 15.498], [5.038, 3.795, 16.948]]}, "run_times": ["melt and quench of 2 cells with the learned potential PET-MAD, 64 runs (166 atoms): 2,127 to 7,478 s each on 4 vCPUs (AMD EPYC, Intel Xeon).", "r²SCAN relaxation, 128 runs (166 atoms): 109 to 1,569 s each on 16 vCPUs (AMD EPYC, Intel Xeon).", "HSE06 single point, 4 runs (166 atoms): 486 to 1,029 s each on 16 vCPUs (AMD EPYC, Intel Xeon)."]}